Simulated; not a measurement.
{"material": "amorphous SiO₂/largely crystalline HfO₂ with an oxide layer of 75% Ac and 25% Sr", "family": "dipole layers between amorphous silica and largely crystalline hafnia", "design": {"dopant": "Ac", "codopant": "Sr", "share": 25}, "added_cations_1e14_per_cm2": {"Ac": 5.44, "Sr": 1.81}, "method": "Learned potentials made this structure. NEP89 quenched the two films, and PET-MAD relaxed them, and then, with every mass set to 25 u, melted the middle of the stack at 5000 K, held it at 3200 K for 4.5 ps, cooled it to 1400 K in 9 ps and then to 100 K, and relaxed it. r²SCAN at 500 eV (PAW, Γ point, dipole correction) then relaxed it for up to 12 steps, towards 0.12 eV/Å. Atoms tagged 0 stayed where the potentials put them, and those tagged 2 moved as one body. The undoped stacks' and crystalline oxides' values were calculated beforehand in the DFT code, with the same PAW files. A threshold shift is the vacuum step of a blank, which is the same stack with a layer of HfO₂, less this stack's.", "check_against_measurements": "This method missed its check: for six elements, differences between mean shifts were 0.32 V off, where 0.25 was allowed and predicting no change gives 0.44. That supports a large change's direction, and not its size. The other quantities are unchecked. No measured shift was compared for Ac. Measured with Sr alone, in other stacks: the most negative of five caps of unknown dose (Kirsch et al., Applied Physics Letters, 2008), whose shifts were 0.25 to 0.6 V in size (Sivasubramani et al., VLSI Symposium 2007).", "limits": "There is no silicon channel, gate metal or fixed charge, and the layer was put at the interface by hand. The potentials have no explicit long-range electrostatics. PET-MAD's energies favour large dipoles more than r²SCAN's do, so it probably exaggerates differences between layers. The slab's free faces can set its gap. The melt's height is fixed by an assumed volume for each oxide, which the added thickness mostly repeats.", "note": "This is one small glass. Its step scatters from glass to glass by 0.6 to 1.2 V, depending on the layer, so only the mean of many is a prediction. A state's shares are as the DFT code divides it among the atoms, and another division would give other shares.", "zero_of_the_shifts": "The blank only adds HfO₂ to HfO₂, which should shift nothing, yet its vacuum step lies 0.26 ± 0.05 V from that of the stack with no layer, for an unknown cause. So the zero of these shifts is unsure by about that much, and those from the blank were mostly more negative than the measured ones.", "threshold_shift_of_all_cells_V": {"mean": -0.721, "standard_error": 0.079, "cells": 128, "mean_from_the_stack_with_no_layer": -0.456}, "r2SCAN": {"vacuum_step_hafnia_less_silica_eV": -2.668, "slab_gap_eV": 3.147, "highest_filled_state_shares": {"O": 0.92, "Si": 0.03, "Hf": 0.0, "Ac": 0.05, "Sr": 0.0}, "lowest_empty_state_shares": {"O": 0.4, "Si": 0.0, "Hf": 0.58, "Ac": 0.01, "Sr": 0.0}, "threshold_shift_V": 1.641, "largest_force_left_eV_per_angstrom": 0.204, "dopants": {"Ac": {"effective_coordination_number": 6.07, "oxygen_bond_angstrom": 2.529, "share_of_its_oxygens_on_Si": 0.51, "share_of_its_oxygens_on_Hf": 0.66}, "Sr": {"effective_coordination_number": 5.55, "oxygen_bond_angstrom": 2.634, "share_of_its_oxygens_on_Si": 0.7, "share_of_its_oxygens_on_Hf": 0.4}}, "Si_O_Si_bridges": 38, "oxygens_on_one_Si": 20, "O_O_bonds": 0}, "structure_from_the_learned_potentials": {"cell_angstrom": [10.5, 10.5, 30.0], "elements": "O Si O Si O O O O O O Si O Si O O O O Si O Si O O O Si O O Si O O O O Si Si Si O O Si O Si O O O O O O O Si Si Si O Si O Si Si O Si O O O O Si O Si Si O O O O O O Si O O Hf O O O O O O O Hf O O Hf O O Hf Hf Hf Hf O O O O O Hf O O O O O Hf O Hf Hf Hf O Hf O Hf Hf O O O Hf O Hf Hf O O O O Hf O O O O O O Hf O O Hf O O Hf O O Hf Hf O O O O Ac O Ac O Ac Sr O O O Sr O O O Ac O Ac O Ac", "tags": "1000110001011011010110111001100111110001110011100010011110000100000001001121121222111222111222112121122121211221121121122122122221122211211222111111111111111111111", "positions_angstrom": [[8.585, 3.221, 12.174], [8.499, 0.38, 6.646], [6.005, 5.307, 8.238], [9.253, 5.872, 7.181], [6.243, 1.937, 12.547], [0.031, 7.569, 10.637], [2.183, 1.842, 8.426], [8.112, 10.235, 8.089], [0.698, 2.908, 6.506], [6.173, 8.996, 9.5], [9.8, 2.844, 7.353], [8.0, 7.956, 10.877], [0.999, 1.587, 9.534], [5.594, 0.103, 7.619], [0.037, 0.696, 15.239], [6.548, 1.004, 9.981], [1.512, 9.627, 8.095], [6.432, 8.49, 11.015], [10.091, 1.973, 8.69], [9.099, 6.969, 10.116], [7.124, 3.729, 9.976], [7.318, 10.379, 5.634], [4.175, 1.104, 11.287], [2.875, 1.922, 11.932], [5.442, 4.649, 15.68], [7.854, 5.862, 6.348], [1.434, 7.113, 6.332], [7.495, 2.659, 14.75], [0.563, 0.24, 10.284], [1.994, 0.681, 6.066], [9.397, 4.352, 7.719], [7.893, 8.776, 17.451], [7.724, 2.272, 13.156], [1.325, 0.538, 16.225], [0.04, 3.337, 18.638], [2.573, 8.156, 10.111], [5.011, 2.874, 6.431], [5.503, 6.865, 6.13], [4.252, 7.87, 6.138], [8.91, 5.496, 10.782], [6.338, 9.046, 17.998], [1.72, 2.371, 10.855], [9.069, 6.907, 8.444], [4.816, 9.271, 5.422], [8.548, 0.885, 13.401], [2.045, 2.007, 16.356], [7.79, 4.414, 11.291], [2.5, 8.381, 8.487], [2.096, 2.129, 6.822], [8.59, 2.023, 6.623], [1.556, 7.497, 11.255], [5.71, 4.23, 5.85], [5.738, 3.947, 9.114], [9.791, 6.478, 17.229], [5.354, 7.528, 11.644], [5.773, 0.86, 11.395], [7.984, 9.66, 16.097], [1.685, 7.072, 7.951], [0.053, 6.23, 6.213], [9.991, 10.393, 6.34], [1.025, 9.971, 6.565], [4.5, 4.131, 10.079], [6.66, 10.376, 8.801], [6.28, 5.552, 6.637], [3.852, 8.416, 7.605], [5.303, 1.534, 5.549], [3.381, 3.003, 6.397], [5.571, 2.79, 7.975], [1.128, 8.597, 5.737], [3.393, 3.193, 12.81], [5.718, 0.02, 5.996], [2.946, 6.941, 5.646], [4.792, 7.528, 20.249], [8.584, 0.936, 15.539], [6.397, 9.198, 22.758], [2.928, 5.062, 18.704], [6.541, 3.761, 19.589], [6.394, 3.951, 22.759], [8.963, 9.237, 18.567], [8.147, 3.625, 24.57], [8.146, 8.876, 24.571], [4.644, 5.065, 23.052], [1.266, 0.099, 20.793], [2.654, 2.487, 19.122], [9.851, 4.36, 20.256], [9.895, 9.199, 22.754], [1.153, 1.182, 24.517], [8.145, 10.314, 23.044], [1.758, 3.566, 17.708], [4.509, 3.688, 19.186], [6.294, 5.986, 20.185], [9.898, 1.224, 22.563], [4.647, 1.182, 24.517], [2.893, 3.952, 22.76], [3.615, 6.743, 14.683], [7.914, 10.332, 20.944], [4.647, 10.313, 23.045], [9.753, 5.908, 18.79], [1.144, 3.623, 24.578], [6.421, 0.75, 19.159], [4.96, 2.464, 17.541], [6.396, 6.475, 22.568], [2.895, 7.729, 24.149], [7.411, 7.658, 20.146], [2.895, 2.476, 24.144], [4.063, 5.94, 16.433], [9.896, 2.478, 24.145], [2.255, 9.779, 15.808], [3.078, 0.879, 20.376], [1.141, 8.876, 24.572], [1.146, 5.063, 23.052], [3.022, 6.49, 20.346], [3.502, 10.322, 18.531], [2.898, 1.229, 22.557], [3.603, 7.661, 17.354], [2.068, 8.731, 17.754], [4.641, 3.623, 24.573], [6.257, 9.279, 20.141], [5.14, 0.387, 17.55], [9.899, 3.948, 22.758], [8.139, 1.186, 24.515], [1.762, 7.881, 19.622], [1.152, 6.435, 24.521], [1.144, 10.315, 23.044], [0.54, 7.5, 17.016], [2.9, 6.479, 22.565], [2.894, 9.203, 22.762], [9.895, 6.474, 22.568], [8.147, 6.434, 24.523], [8.282, 7.212, 17.095], [6.746, 2.023, 20.661], [6.394, 1.225, 22.559], [4.647, 8.872, 24.571], [6.396, 7.726, 24.149], [1.074, 5.254, 20.907], [8.224, 5.344, 20.922], [9.896, 7.731, 24.147], [4.541, 5.059, 20.881], [4.673, 2.309, 20.638], [6.394, 2.477, 24.142], [8.148, 5.064, 23.05], [4.646, 6.432, 24.527], [1.978, 6.069, 11.848], [5.039, 0.405, 15.613], [1.561, 8.44, 12.619], [9.799, 7.788, 20.464], [2.287, 0.842, 13.021], [4.397, 5.398, 11.983], [8.686, 2.691, 20.538], [7.413, 4.136, 16.926], [3.76, 9.139, 13.87], [5.565, 5.552, 18.271], [8.456, 1.919, 17.203], [2.545, 4.632, 16.113], [1.292, 6.1, 14.304], [6.699, 4.953, 12.307], [9.776, 5.256, 16.194], [0.855, 0.054, 17.71], [9.792, 0.899, 19.382], [4.638, 10.203, 20.979], [4.295, 2.624, 14.966], [6.212, 9.88, 11.958], [0.158, 10.384, 12.44]]}, "structure_after_r2SCAN": {"cell_angstrom": [10.5, 10.5, 30.0], "elements": "O Si O Si O O O O O O Si O Si O O O O Si O Si O O O Si O O Si O O O O Si Si Si O O Si O Si O O O O O O O Si Si Si O Si O Si Si O Si O O O O Si O Si Si O O O O O O Si O O Hf O O O O O O O Hf O O Hf O O Hf Hf Hf Hf O O O O O Hf O O O O O Hf O Hf Hf Hf O Hf O Hf Hf O O O Hf O Hf Hf O O O O Hf O O O O O O Hf O O Hf O O Hf O O Hf Hf O O O O Ac O Ac O Ac Sr O O O Sr O O O Ac O Ac O Ac", "tags": "1000110001011011010110111001100111110001110011100010011110000100000001001121121222111222111222112121122121211221121121122122122221122211211222111111111111111111111", "positions_angstrom": [[8.676, 3.096, 11.95], [8.499, 0.38, 6.646], [6.005, 5.307, 8.238], [9.253, 5.872, 7.181], [6.229, 1.956, 12.422], [0.071, 7.57, 10.618], [2.183, 1.842, 8.426], [8.112, 10.235, 8.089], [0.698, 2.908, 6.506], [6.196, 8.979, 9.483], [9.8, 2.844, 7.353], [8.025, 7.943, 10.879], [0.983, 1.585, 9.508], [5.594, 0.103, 7.619], [-0.031, 0.316, 14.964], [6.562, 1.016, 9.946], [1.512, 9.627, 8.095], [6.446, 8.489, 11.001], [10.091, 1.973, 8.69], [9.133, 6.965, 10.098], [7.161, 3.743, 9.908], [7.318, 10.379, 5.634], [4.124, 1.16, 11.156], [2.782, 1.914, 11.827], [5.491, 4.334, 15.194], [7.854, 5.862, 6.348], [1.434, 7.113, 6.332], [7.699, 2.435, 14.486], [0.617, 0.203, 10.212], [1.994, 0.681, 6.066], [9.397, 4.352, 7.719], [8.025, 8.292, 16.89], [7.804, 2.121, 12.884], [1.326, 0.226, 15.872], [-0.016, 2.902, 18.246], [2.62, 8.161, 10.091], [5.011, 2.874, 6.431], [5.503, 6.865, 6.13], [4.252, 7.87, 6.138], [9.018, 5.468, 10.705], [6.519, 8.688, 17.526], [1.618, 2.409, 10.81], [9.069, 6.907, 8.444], [4.816, 9.271, 5.422], [8.506, 0.65, 13.012], [1.946, 1.742, 15.941], [7.9, 4.38, 11.196], [2.5, 8.381, 8.487], [2.096, 2.129, 6.822], [8.59, 2.023, 6.623], [1.637, 7.34, 11.147], [5.71, 4.23, 5.85], [5.738, 3.947, 9.114], [9.999, 6.048, 16.823], [5.395, 7.527, 11.678], [5.701, 0.879, 11.301], [8.059, 9.104, 15.49], [1.685, 7.072, 7.951], [0.053, 6.23, 6.213], [9.991, 10.393, 6.34], [1.025, 9.971, 6.565], [4.528, 4.059, 10.103], [6.66, 10.376, 8.801], [6.28, 5.552, 6.637], [3.852, 8.416, 7.605], [5.303, 1.534, 5.549], [3.381, 3.003, 6.397], [5.571, 2.79, 7.975], [1.128, 8.597, 5.737], [3.247, 3.191, 12.722], [5.718, 0.02, 5.996], [2.946, 6.941, 5.646], [4.891, 7.141, 19.825], [8.496, 0.497, 15.128], [6.485, 8.77, 22.266], [2.936, 4.758, 18.25], [6.558, 3.457, 19.123], [6.482, 3.523, 22.268], [9.128, 8.784, 17.953], [8.235, 3.197, 24.078], [8.235, 8.448, 24.079], [4.733, 4.637, 22.561], [1.359, -0.299, 20.337], [2.667, 2.181, 18.589], [9.916, 3.976, 19.831], [9.983, 8.771, 22.263], [1.241, 0.755, 24.026], [8.233, 9.886, 22.553], [1.658, 3.305, 17.229], [4.481, 3.348, 18.685], [6.36, 5.584, 19.701], [9.987, 0.796, 22.072], [4.735, 0.755, 24.025], [2.981, 3.524, 22.268], [3.704, 6.458, 14.322], [8.153, 9.579, 20.491], [4.735, 9.885, 22.554], [9.878, 5.537, 18.394], [1.232, 3.195, 24.086], [6.623, 0.359, 18.882], [5.116, 2.111, 17.147], [6.484, 6.047, 22.076], [2.983, 7.301, 23.658], [7.484, 7.194, 19.479], [2.983, 2.048, 23.653], [4.158, 5.603, 16.035], [9.984, 2.05, 23.654], [2.317, 9.523, 15.423], [3.132, 0.499, 19.821], [1.229, 8.448, 24.08], [1.234, 4.636, 22.561], [3.083, 6.13, 19.861], [3.696, 10.01, 18.04], [2.986, 0.801, 22.066], [3.735, 7.354, 16.951], [2.189, 8.402, 17.292], [4.73, 3.195, 24.082], [6.367, 8.837, 19.693], [5.402, 0.059, 17.152], [9.987, 3.52, 22.267], [8.227, 0.758, 24.023], [1.859, 7.538, 19.172], [1.24, 6.008, 24.03], [1.232, 9.887, 22.553], [0.699, 7.113, 16.576], [2.988, 6.051, 22.074], [2.982, 8.775, 22.271], [9.983, 6.047, 22.076], [8.236, 6.007, 24.032], [8.452, 6.7, 16.554], [6.725, 1.799, 20.235], [6.482, 0.798, 22.067], [4.735, 8.445, 24.079], [6.485, 7.299, 23.658], [1.182, 4.806, 20.447], [8.271, 4.937, 20.47], [9.984, 7.303, 23.655], [4.587, 4.667, 20.414], [4.666, 1.96, 20.146], [6.482, 2.05, 23.651], [8.236, 4.637, 22.558], [4.734, 6.004, 24.036], [2.062, 5.863, 11.534], [5.324, 0.061, 15.235], [1.672, 8.157, 12.573], [9.866, 7.506, 19.978], [2.306, 0.761, 12.89], [4.574, 5.297, 12.062], [8.673, 2.309, 20.186], [7.472, 3.804, 16.487], [3.922, 8.877, 13.507], [5.561, 5.182, 17.791], [8.267, 1.346, 16.86], [2.688, 4.26, 15.72], [1.406, 5.643, 13.902], [6.926, 4.96, 12.297], [10.195, 4.71, 15.936], [0.99, -0.262, 17.391], [9.713, 0.506, 18.902], [4.709, 9.817, 20.5], [4.254, 2.251, 14.665], [6.092, 9.894, 11.895], [0.206, 10.073, 12.287]]}, "run_times": ["melt and quench of 2 cells with the learned potential PET-MAD, 64 runs (163 atoms): 2,123 to 6,211 s each on 4 vCPUs (AMD EPYC, Intel Xeon).", "r²SCAN relaxation, 128 runs (163 atoms): 343 to 2,501 s each on 16 vCPUs (AMD EPYC, Intel Xeon).", "HSE06 single point, 4 runs (163 atoms): 776 to 2,224 s each on 16 vCPUs (AMD EPYC, Intel Xeon)."]}